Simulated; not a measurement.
{"formula": "LaMg8Ni4", "space_group": "I4/mmm", "property": "electric field gradients and quadrupole couplings", "method": {"name": "r²SCAN", "program": "our DFT code", "known_error": "In our tests on 74 crystals, 83 quadrupole couplings of various elements lay typically 10% from the measured ones, and within 25% four times in five, though small ones can be far off."}, "notes": ["The gradients are for atoms at rest. Vzz is the tensor's principal value of largest size. A coupling is the size of eQVzz/h, for the isotope's tabulated quadrupole moment Q (Stone, IAEA, INDC(NDS)-0833, 2021). A site's number counts its element's sites in the structure's order.", "The gradient at Ni is less sure than the known error says. In our repeats of gradients over 0.3 × 10²¹ V/m² that passed our other checks, our DFT code's and VASP's sizes differed by over a quarter at 17 of 48 sites of Ni and 12 of 44 of Ir, against 4% of all others."], "caution": "Some of these results are doubtful; see the notes after them.", "structure": {"cell": {"a": 9.313, "c": 5.376}, "sites": [["La", "2a", 0, 0, 0], ["Mg", "8i", 0.3392, 0, 0], ["Mg", "8j", 0.2778, 0.5, 0], ["Ni", "8f", 0.25, 0.25, 0.25]], "relaxed_in": "r²SCAN", "starting_structure": "a calculated one from the Alexandria database"}, "values": {"sites": {"La": {"Vzz_1e21_V_per_m2": 6.23, "asymmetry": 0.0, "Vzz_axis": "along c", "isotope": "139La", "quadrupole_coupling_size_MHz": 31.0, "highest_NQR_line_MHz": 6.65}, "Mg1": {"Vzz_1e21_V_per_m2": -1.42, "asymmetry": 0.92, "isotope": "25Mg", "quadrupole_coupling_size_MHz": 6.83, "highest_NQR_line_MHz": 1.83}, "Mg2": {"Vzz_1e21_V_per_m2": -1.58, "asymmetry": 0.68, "isotope": "25Mg", "quadrupole_coupling_size_MHz": 7.6, "highest_NQR_line_MHz": 2.12}, "Ni": {"Vzz_1e21_V_per_m2": -3.15, "asymmetry": 0.57, "isotope": "61Ni", "quadrupole_coupling_size_MHz": 12.3, "highest_NQR_line_MHz": 6.5}}}, "ground_state": {"method": "r²SCAN", "program": "our DFT code", "energy_above_hull_meV_per_atom": 72, "magnetic_order": "none"}, "notes_on_the_results": {"notes": ["At Mg1, Mg2 and Ni, a coarser mesh of k-points may change the gradient by up to a quarter, or by 0.04 × 10²¹ V/m² where it is small.", "Where the asymmetry is near 1, Vzz's sign and axis say little."]}, "run_times": {"this_property": ["Our DFT code, r²SCAN single point with electric field gradients (13 atoms, 864 k-points): 18 s on 16 vCPUs (Intel Xeon).", "Our DFT code, r²SCAN single point with electric field gradients (13 atoms, 384 k-points): 37 s on 4 vCPUs (Intel Xeon).", "Together these used 7.3 vCPU-minutes."]}}